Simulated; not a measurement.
{"property": "adsorption energy", "adsorbate": "H", "adsorbate_name": "hydrogen atom", "adsorbate_formula": "H", "surface": "bare tetragonal SrTiO₃(001), SrO-ended", "series": ["Adsorption of single atoms on bare tetragonal SrTiO₃(001), SrO-ended, changing the element", "Adsorption of H on bare TiO₂ and SrTiO₃, changing the form and face"], "definition": "The energy of the slab with one adsorbate, less those of the relaxed clean slab and the free adsorbate, so that a negative one means binding. It has no zero-point, thermal or spin–orbit term.", "method": "Plane-wave PAW DFT, with a dipole correction and Gaussian smearing of 0.01 eV, extrapolated to none. r²SCAN+rVV10 relaxed the slabs at a cutoff of 570 eV with a shifted 2×2 mesh. rev-vdW-DF2, RPBE-D3 and HSE06-D3 are self-consistent single points on those structures, at 510 eV. D3 is the dftd3 library's, with zero damping for RPBE and Becke–Johnson damping for HSE06. The free adsorbate is in a box, at Γ. The DFT code's cutoffs are the middle of a smooth edge, and its single points have its search for lower electronic states. Its runs with the adsorbate are spin-polarised, with the total moment held. This state may have a partly filled band, so it and the clean slab also had single points with a shifted 4×4 mesh, with a free moment, which ended at 0.0 μB. Those lower its energy in r²SCAN+rVV10 by 0.14 eV (7% of the first value), and give the values here. The structures were relaxed on the first mesh, from which the levels, moments and other properties come too.", "slab": "The slab was cut from the bulk crystal, with 5 planes, of which the lowest 2 are held. Its back is bare and relaxed. Its cell has 24 Sr, 56 O and 16 Ti, and one adsorbate on one side, which is 0.83 per nm².", "search": "The learned potential PET-MAD with D3 proposed poses from 64 starts and 8 further moves. DFT took a few steps in 5 trials, and went on to relax 2. The search didn't look for reactions with the surface or for sites beneath it, which may lie lower. Starts were put in contact, so a barrier may lie between the gas and a structure here.", "known_errors": "Against 25 measured energies of small molecules on bare MgO, TiO₂ and ZnO, r²SCAN+rVV10 passed our check. It missed them by 0.12 eV on average (20% of their mean), always binding too strongly, and changes between like cases by 0.08 eV (23%). The other methods' errors in the energies were 9% in rev-vdW-DF2, 17% in RPBE-D3, 24% in HSE06-D3 and 19% in ωB97M-V. None of those adsorbates was a radical or a reactive fragment, so this case counts as unchecked. In 76 adsorptions of molecules on silicon and, less often, its oxide and nitride, mostly weak ones, the mean differences from our values corrected to CCSD(T) were 8% (0.05 eV) for r²SCAN+rVV10, 10% for rev-vdW-DF2, 12% for ωB97M-V, 15% for RPBE-D3 and 17% for HSE06-D3. In 70 random cases, two searches that were at least as thorough as this one differed by over 0.05 eV in five (by up to 1.2 eV, or about 50%), and in a sixth only one of them found a minimum with the molecule whole. So a lower structure is missed in a few per cent or more. In 25 cases, 1.3 to 2 times the area moved the energy by 0.02 eV on average (1%), and 0.19 at most. In 27 cases on nine crystalline faces, a slab half as thick again moved it by 0.01 eV on average (1%) and 0.08 at most, but on rutile TiO₂(110) the thickness moved it by up to 0.3 eV (12%).", "notes": ["This slab is the plain cut of the crystal's low-temperature form, and leaves out any reconstruction of the real face."], "doubts": ["Some of these results are doubtful; see the notes after them."], "adsorption_energy_eV": {"r²SCAN+rVV10": -2.15, "rev-vdW-DF2": -2.36, "RPBE-D3": -2.36, "HSE06-D3": null}, "why_null": {"HSE06-D3": "It was run only on the first mesh, which is too coarse for this state."}, "agreement": "The 3 functionals agree on the sign. They span 0.21 eV, or 10% of r²SCAN+rVV10's value.", "the_same_from_half_of_H2_eV": {"r²SCAN+rVV10": 0.18, "rev-vdW-DF2": 0.07, "RPBE-D3": -0.07, "HSE06-D3": null}, "energy_from_the_free_adsorbate_on_the_first_mesh_which_is_too_coarse_eV": {"r²SCAN+rVV10": -2.02, "rev-vdW-DF2": -2.2, "RPBE-D3": -2.2, "HSE06-D3": -1.81}, "in_r²SCAN+rVV10": {"geometry": {"about": "A bond here is a distance within 0.4 Å of the sum of two covalent radii, or 0.3 Å with H.", "binding": "It is bonded to 1 O of the surface. Within the slab 1 Ti–O bond opened.", "bonds_to_the_surface": {"adsorbate H to surface O (which had bonds to 4 Sr and 1 Ti)": {"ang": [0.96], "bond_index_ICOBI": [0.85]}}, "height_of_its_lowest_H_over_the_outermost_O_and_Sr_ang": 1.57, "largest_move_in_the_slab_but_for_H_ang": {"O": 0.56}, "shortest_distance_to_its_periodic_images_ang": 11.0}, "parts_of_the_energy_on_the_first_mesh_eV": {"straining_the_slab": 1.57, "joining_the_two_in_those_shapes": -3.59}, "rVV10's_term_within_the_whole_eV": 0.01, "bader_charges_e": {"net_on_the_adsorbate's_atoms": 0.5, "at_its_closest_bonds_before_and_after": {"surface O (which had bonds to 4 Sr and 1 Ti)": [-1.39, -1.36]}}, "shift_of_the_vacuum_level_on_adsorption_eV": -0.12, "moments_muB": {"free_adsorbate": 1.0, "clean_slab": 0.0, "slab_with_the_adsorbate": 1.0, "of_which_on_the_adsorbate_by_hirshfeld": 0.0, "largest_on_an_atom_of_the_slab": {"Ti": 0.09}}, "vibrations": {"about": "Harmonic and unscaled. The slab is fixed. Modes against the surface are rough, and those under 100 cm⁻¹ aren't listed.", "adsorbed_per_cm": [3681, 407, 407], "change_of_zero_point_energy_on_adsorption_eV": 0.28}, "structure": {"about": "In Å, from the slab's nearest atom, with z along the outward normal.", "cell_ang": [[11.005, 0.0, 0.0], [0.0, 11.005, 0.0], [0.0, 0.0, 25.0]], "adsorbate": ["H 0.01 0.00 0.96"], "nearest_atoms_of_the_slab": ["O 0.00 0.00 0.00", "Sr 0.01 2.79 -0.74", "Sr -2.78 0.00 -0.74", "Sr 0.01 -2.80 -0.74", "Sr 2.81 -0.01 -0.74", "Ti 0.01 0.00 -2.66", "O 1.37 1.33 -2.38", "O 1.34 -1.36 -2.38", "O -1.32 1.35 -2.38", "O -1.34 -1.33 -2.38"]}}, "orbital_levels_from_the_vacuum_eV": {"about": "A thin slab's edges differ from a thick crystal's, and may be those of either face. An empty level within 1.2 eV of the vacuum is left out.", "r²SCAN+rVV10": {"clean_slab_over_the_whole_zone": {"highest_filled": -4.12, "lowest_empty": -1.72}, "free_adsorbate": {"highest_filled": -7.98}, "clean_slab_on_the_mesh": {"highest_filled": -4.13, "lowest_empty": -1.39}, "with_the_adsorbate_on_the_mesh": {"highest_filled": -1.31, "lowest_empty": -1.25, "shares_of_those_on_the_adsorbate": [0.0, 0.0]}}, "HSE06": {"clean_slab_over_the_whole_zone": {"highest_filled": -4.76, "lowest_empty": -1.23}, "free_adsorbate": {"highest_filled": -8.71}, "with_the_adsorbate_on_the_mesh": {"highest_filled": -1.1, "shares_of_those_on_the_adsorbate": [0.0]}}}, "notes_on_the_results": {"doubts": ["In HSE06, the DFT code gave the warning gap_may_close for the slab with the adsorbate.", "Its unpaired spin is spread over the slab in r²SCAN+rVV10. A self-trapped state, which could be lower, above all in a hybrid, wasn't searched for.", "With the adsorbate the slab has little or no gap in r²SCAN+rVV10, so the energy may depend more than usual on the cell, the mesh and the functional."]}, "runs_below": "They are those on the slab with its adsorbate, and any that ran out of memory. The references' had like inputs, and are left out with their warnings. The first steps were stopped after six on purpose, which the DFT code can call a failure.", "run_times": ["search for poses with the learned potential PET-MAD-S 1.6.0 and D3 (97 atoms): 574 s on 16 vCPUs (AMD EPYC).", "r²SCAN+rVV10 first steps from several poses in the DFT code, 2 runs (97 atoms): 417 to 2,528 s each on 8 vCPUs (AMD EPYC).", "r²SCAN+rVV10 relaxation (97 atoms): 529 s on 8 vCPUs (AMD EPYC).", "r²SCAN+rVV10 forces at displaced structures, for vibrations, in the DFT code (97 atoms): 707 s on 8 vCPUs (AMD EPYC).", "r²SCAN+rVV10 single point (97 atoms): 511 s on 16 vCPUs (AMD EPYC).", "rev-vdW-DF2 and RPBE single points (97 atoms): 342 s on 16 vCPUs (AMD EPYC).", "HSE06 single point (97 atoms): 56 s on one H200.", "r²SCAN+rVV10 single point (97 atoms): 1,039 s on 32 vCPUs (Intel Xeon).", "rev-vdW-DF2 single point (97 atoms): 160 s on 32 vCPUs (AMD EPYC).", "RPBE single point (97 atoms): 131 s on 32 vCPUs (AMD EPYC)."]}